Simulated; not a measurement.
{"formula": "Cs2CdCl3F", "space_group": "Immm", "property": "band gap", "method": {"name": "HSE06, without phonons or spin–orbit coupling, but for the values that name the coupling", "program": "dft"}, "notes": ["Coordinates of k are in the reciprocal axes of the conventional cell."], "values": {"band_gap_eV": 4.94, "gap_type": "indirect", "valence_top_at": "zone-boundary point k = (0.5, 0.5, 0)", "conduction_bottom_at": "Γ", "least_direct_gap_eV": 5.36, "least_direct_gap_at": "Γ", "band_gap_with_spin_orbit_eV": 4.93}, "structure": {"cell": {"a": 4.511, "b": 5.296, "c": 17.171}, "sites": [["Cs", "4i", 0, 0, 0.3548], ["Cd", "2a", 0, 0, 0], ["Cl", "2d", 0.5, 0, 0.5], ["Cl", "4i", 0, 0, 0.1527], ["F", "2b", 0, 0.5, 0.5]], "relaxed_in": "r²SCAN+rVV10", "starting_structure": "a calculated one from the Alexandria database"}, "ground_state": {"method": "r²SCAN+rVV10", "program": "dft", "energy_above_hull_meV_per_atom": 23, "band_gap_eV": 4.13, "magnetic_order": "none"}, "notes_on_the_results": {"notes": ["The gap with spin–orbit coupling is HSE06's, less the 0.01 eV that the coupling takes from the gap in r²SCAN on this structure."], "on_the_method": {"known_error": "In our tests on ten ionic halides to which it gave 4 to 6 eV, HSE06 was 1.1 to 2.6 eV narrower than the measured band gap."}}, "run_times": {"this_property": ["HSE06 single point with band energies (7 atoms, 32 k-points, bands at 5 k-points): 12 s on 16 vCPUs (Intel Xeon).", "r²SCAN single point, 2 runs (7 atoms): 5 s (64 k-points) and 14 s (240 k-points) on 4 vCPUs (AMD EPYC).", "r²SCAN single point with band energies, 2 runs (7 atoms, 64 k-points): 5 s (bands at 19 k-points) and 17 s (bands at 79 k-points) on 4 vCPUs (AMD EPYC).", "r²SCAN+SOC single point with band energies (7 atoms, 64 k-points, with a search for the band edges over many further k-points): 14 s on 16 vCPUs (Intel Xeon).", "Together these used 9.7 vCPU-minutes.", "Of these, the runs added for a study of the band edges with spin–orbit coupling (methods run: r²SCAN, r²SCAN+SOC) used 6.5 vCPU-minutes.", "A calculation may also rest on runs that weren't added for it."]}}